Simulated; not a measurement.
{"fragment": "cyclo[CH2CH2CH2CH2CH]", "formula": "C5H9", "face": "MnP-type RhSi(011)", "about": "Part of a network of reactions for the thermal atomic layer deposition of RhSi on itself. The slab was cut from the crystal at rev-vdW-DF2's lattice (a = 5.570, b = 3.107, c = 6.393 Å), and is 7.0 Å thick, with its lowest 50% of atoms held and Si outermost. In rev-vdW-DF2 it had the lowest surface energy of 38 endings of 9 low-index faces that aren't polar, each in its smallest cell, at chemical potentials midway between those of the film's equilibria with its two neighbouring solids. In rev-vdW-DF2's tests of this slab with Cl, CO and an adatom, a finer k-mesh than the energies' moved an energy of adsorption by up to 0.02 eV (1.2%), and more held layers by 0.05 eV (3.8%), where the percentages are of those energies' mean size. The film is taken to be this form of the crystal, though it may grow in another, or be amorphous.", "method": "Plane-wave PAW DFT. rev-vdW-DF2 made the structures and vibrations, from starts that learned potentials proposed, and r²SCAN+rVV10, optB88-vdW and RPBE are single points on those structures. optB88-vdW is close kin to rev-vdW-DF2, so their agreement shows little, and RPBE has no dispersion, so it binds large fragments too weakly. A star marks what is adsorbed. Each fragment is alone in its cell on a clean face, where a film that grows is crowded and rough. Energies are electronic, with no zero-point energy unless they say so. The slab is Rh48Si48, with its lowest 48 atoms held, in a cell of 1.58 nm² by 25 Å, with a dipole correction. Its k-mesh is 2×2 shifted for structures and 2×2 shifted for energies, which are extrapolated from a Gaussian smearing of 0.2 eV. Each energy had a search for lower electronic states. rev-vdW-DF2's also tested for a magnet, and the other methods have spin only where it found one. Free molecules and solids were relaxed in rev-vdW-DF2 too, in cells and meshes of their own, and each method has one cutoff for them and the slab. Atoms count as bonded within 1.22 times the sum of their covalent radii plus 0.1 Å, and hollows of different stacking aren't told apart. Wavenumbers are with the slab held still, so by the reduced mass the stretch of a bond to one of its atoms is too low, by up to about half where that atom is much the lighter.", "search": "The learned potential PET-MAD relaxed 112 starts, which were made by docking it at random sites. It then tried 96 changes to the lowest. Another learned potential relaxed 144 more starts. DFT relaxed 4 of the proposed structures.", "known_errors": ["Against 9 binding energies of H, O and small molecules on Ru, Rh and Ir, derived from measurements, the mean absolute error was 0.33 eV (29% of the mean size) in rev-vdW-DF2, 0.49 (43%) in r²SCAN+rVV10, 0.33 (29%) in optB88-vdW and 0.29 (25%) in RPBE. In rev-vdW-DF2, all of them were too strong. RPBE's error is mostly that of NH₃ and two alkanes, which it binds too weakly or not at all. In rev-vdW-DF2, 7 differences between them of over 0.2 eV (0.61 on average) were 25% off, and 100% had the right sign. So rev-vdW-DF2 missed our pass mark (0.2 eV and 25%, with differences under 50% off and 85% right in sign). Trends between faces are barely tested. No measured case had a halogen, a precursor or a large ligand, or was on Mo or a compound.", "A random 75 early fragments were searched again, about three times as hard and from another seed. In rev-vdW-DF2 that found a state over 0.1 eV lower (3% of a mean formation energy) in 6 of them, by at most 0.8 eV. The larger ones among them had had about 50 to 65 starts on PET-MAD, where later ones have 112."], "first_starts_that_became_something_else_on_PET-MAD": {"cyclo[CH2CH2CH2CHCH]* + H*": 2}, "formation_energy_eV": {"reaction": "5 CH4(g) → cyclo[CH2CH2CH2CH2CH]* + 5.5 H2(g)", "rev-vdW-DF2": 2.92, "r²SCAN+rVV10": 3.29, "optB88-vdW": 2.86, "RPBE": 4.5, "range": "1.64 eV, 48% of their mean size (0.43 eV without RPBE)", "signs": "agree"}, "in_rev-vdW-DF2": {"bonded": "C to 1 Si", "bonds_to_the_slab_Å": {"C1–Si(s)": [1.92]}, "own_bonds_Å": {"C1–C3": 1.56, "C3–C6": 1.55, "C6–C9": 1.54, "C1–C12": 1.54, "C9–C12": 1.53}, "bader_charge_e": -0.61, "bader_charges_e": {"C1": -0.63, "C3": 0.02, "C6": 0.04, "C9": 0.03, "C12": 0.04}, "work_function_eV": {"clean": 4.84, "with_it": 4.61}, "largest_move_of_a_slab_atom_Å": 0.28, "poses_and_their_eV_above_it_on_the_structures_mesh": [["C to 1 Si", 0.0], ["C to 1 Si", 0.02], ["C to 1 Si", 0.05]], "structure_Å": "C1 0.00 0.00 2.18; H2 1.01 0.27 2.52; C3 -1.03 1.10 2.55; H4 -1.23 1.80 1.71; H5 -0.64 1.72 3.37; C6 -2.33 0.36 2.99; H7 -2.53 0.54 4.05; H8 -3.21 0.70 2.42; C9 -2.04 -1.13 2.75; H10 -2.33 -1.40 1.70; H11 -2.61 -1.81 3.41; C12 -0.53 -1.26 2.89; H13 -0.25 -1.23 3.96; H14 -0.12 -2.20 2.48; Si(s) 0.21 -0.22 0.28"}, "run_times": ["a search for a fragment's poses with the learned potential PET-MAD (110 atoms): 419 s on 16 vCPUs (AMD EPYC).", "relaxations with a learned potential, and not DFT (110 atoms): 22 s on one shared H100.", "rev-vdW-DF2 relaxation of a slab, 5 runs (96 to 110 atoms): 34 to 319 s each on 16 vCPUs (AMD EPYC).", "rev-vdW-DF2 single point on a slab, with a search for lower electronic states, 3 runs (96 to 110 atoms): 30 to 404 s each on 16 vCPUs (AMD EPYC).", "r²SCAN+rVV10 single point on a slab, with a search for lower electronic states, 2 runs (96 to 110 atoms): 138 to 179 s each on 16 vCPUs (AMD EPYC).", "optB88-vdW single point on a slab, with a search for lower electronic states, 2 runs (96 to 110 atoms): 26 to 46 s each on 16 vCPUs (AMD EPYC).", "RPBE single point on a slab, with a search for lower electronic states, 2 runs (96 to 110 atoms): 19 to 25 s each on 16 vCPUs (AMD EPYC).", "rev-vdW-DF2 force constants of an adsorbate by finite differences in the DFT code, 3 runs (110 atoms): 535 to 762 s each on 16 vCPUs (AMD EPYC)."]}